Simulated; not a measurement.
{"formula": "CoGa2O4", "space_group": "Imma", "property": "a magnetic insulator's quasiparticle gap, and each spin's band edges", "method": {"name": "spin-polarised G₀W₀, starting from the crystal as relaxed in r²SCAN+U (U = 2.3 eV on Co)", "program": "VASP 6.6.1; our DFT code", "settings": {"start": "r²SCAN"}, "as_run": ["G₀W₀ from r²SCAN, by VASP, on its structure and magnetic order from r²SCAN+U, with the screening's full dependence on frequency and without spin–orbit coupling or phonons. The d orbitals of Co are filled as in the ground state, but neither r²SCAN nor G₀W₀ has a U.", "The shifts are those of like states in PBEsol+U, at the edges' k-points and others near them in energy. They are found in a fixed potential, so any reordering of the d orbitals is left out."], "by_quantity": ["band gap, least direct gap: G₀W₀ from r²SCAN", "band gap: G₀W₀ from r²SCAN with spin–orbit coupling"], "spin_orbit_shift_from": {"band gap": "PBEsol+U"}, "in_general": "One step of many-body perturbation theory corrects each spin's band edges, in the ground state's magnetic order. Multiplets and phonons are left out, as is spin–orbit coupling unless named. Against 15 magnets' measured, mostly optical gaps, G₀W₀ from r²SCAN missed by 0.35 eV on average. From HSE06 it was near for Mn²⁺, and otherwise 0.8–1.8 eV too wide. In one more, nearly gapless in r²SCAN, both were far too narrow. VASP calculates every self-energy. Our own scripts extrapolate its results in mesh and basis, carry the basis's effect from state to state by a fit, interpolate between k-points, and add spin–orbit shifts from r²SCAN+U, or else PBEsol+U.", "caveats": ["In tests on several magnets, a second GW code with other pseudopotentials gave gaps up to 0.6 eV wider or narrower, which the stated numerical error doesn't cover.", "The real crystal is a cubic spinel with somewhat over half its Co on octahedral sites, mixed with Ga, and the rest on tetrahedral ones. This is an ordered model with all of it on octahedral sites, in Imma, whose a and b axes lie at 45° to the cube's."]}, "notes": ["G₀W₀ from r²SCAN, by VASP, on its structure and magnetic order from r²SCAN+U, with the screening's full dependence on frequency and without spin–orbit coupling or phonons. The d orbitals of Co are filled as in the ground state, but neither r²SCAN nor G₀W₀ has a U."], "caution": "Some of these results are doubtful; see the notes after them.", "structure": {"cell": {"a": 5.794, "b": 5.935, "c": 8.356}, "sites": [["Co", "4c", 0.25, 0.25, 0.25], ["Ga", "4a", 0, 0, 0], ["Ga", "4e", 0, 0.25, 0.6345], ["O", "8h", 0, 0.0043, 0.235], ["O", "8i", 0.2349, 0.25, 0.9978]], "relaxed_in": "r²SCAN+U (U = 2.3 eV on Co)", "starting_structure": "a calculated one from the Alexandria database"}, "values": {"band_gap_by_G₀W₀_from_r²SCAN_in_eV": 2.2, "least_direct_gap_within_one_spin_by_G₀W₀_from_r²SCAN_in_eV": 2.2, "splitting_of_the_conduction_edge_between_the_spins_by_G₀W₀_from_r²SCAN_in_eV": 0, "splitting_of_the_valence_edge_between_the_spins_by_G₀W₀_from_r²SCAN_in_eV": 0, "edges_in_opposite_spins_by_G₀W₀_from_r²SCAN": false, "band_gap_of_the_r²SCAN_run_from_which_G₀W₀_starts_in_eV": 0.84, "margin_from_the_conduction_edge_up_to_the_lowest_empty_d_level_by_G₀W₀_from_r²SCAN_in_eV": 1.64, "band_gap_by_G₀W₀_from_r²SCAN_with_spin–orbit_coupling_in_eV": 2.19, "splitting_of_the_conduction_edge_between_the_spins_by_G₀W₀_from_r²SCAN_with_spin–orbit_coupling_in_eV": 0, "margin_from_the_conduction_edge_up_to_the_lowest_empty_d_level_by_G₀W₀_from_r²SCAN_with_spin–orbit_coupling_in_eV": 1.64}, "notes_on_the_results": {"notes": ["Band gap by G₀W₀: 2.20 eV, direct. That is in the zone of the magnetic cell, which is twice as large as the crystal's primitive cell and folds its bands. Other k-points, in another valley or along a flat band, lie so near an edge in energy that whether the gap is direct is too close to tell.", "By their charge within the atoms' spheres, the states at the top are 77% Co d and 14% O p, and those at the bottom 28% Ga s and 24% O s. At the k-points that were calculated, the lowest empty level with 35% or more of its charge in d orbitals lies 1.64 eV above the bottom. It has 81% in them, with most on Co. In r²SCAN that margin is 0.79 eV. In these runs r²SCAN's own gap is 0.84 eV. The electrons' permittivity ε∞, in the RPA on r²SCAN's orbitals, is 4.2 on the finest mesh. The quasiparticles' weights Z are 0.70 at the top and 0.82 at the bottom.", "Convergence: meshes of 2, 8 and 12 k-points, with the screening and the empty bands cut off at 100 eV, put the two edge states 1.95 eV apart. Extrapolating the mesh changes that by +0.01 eV, and extrapolating the basis by +0.24 eV. These steps are numerical, and only their sum is G₀W₀'s gap. The basis's effect was found on a coarse mesh, in the chemical cell with parallel spins, with cutoffs of up to 380 eV, and carried to these states by a fit on their orbitals. The gap's numerical error is about ±0.18 eV, mostly from the basis.", "With spin–orbit coupling and the spins along c, the gap is 2.19 eV and the lowest empty d level lies 1.64 eV above the bottom. The shifts are those of like states in PBEsol+U, at the edges' k-points and others near them in energy. They are found in a fixed potential, so any reordering of the d orbitals is left out. Self-consistent r²SCAN+U was tried first, but didn't finish, or didn't reach this state or find its like levels."], "on_the_method": {"caveats": ["Its least direct gap is in the zone of its magnetic cell, which is larger than the crystal's primitive cell and folds its bands, so an indirect gap can appear direct.", "The gap's numerical error is about ±0.18 eV, mostly from the basis."], "uncertainty_of_the_calculation": {"band gap": "0.18 eV"}}}, "run_times": {"this_calculation": ["Our DFT code, r²SCAN+U single point with band energies (28 atoms, 150 k-points, bands at 4 k-points, spin-polarised): 67 s on 16 vCPUs (Intel Xeon)."]}}